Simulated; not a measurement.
{"material": "amorphous B₇₅H₂₅ at 1.286 g/cm³", "family": "covalent amorphous films", "design": {"base": "B", "second": "H", "second_percent": 25, "third": null, "third_percent": 0, "fourth": null, "fourth_percent": 0, "packing": 60}, "method": "VASP, version 6.6.1. Learned potentials (NEP89, and with Si also a NEP fitted to PBEsol) cool six melts of 100 to 155 atoms at the design's density, with springs that keep H₂, N₂ and O₂ from forming, and with Si also keep O from bonding to C or H. Each melt is cooled at four rates, and PET-MAD anneals the lowest in energy of those with no crystallites or stacked layers, so a design can end amorphous only because it was cooled faster. r²SCAN+rVV10 (PAW, one k-point) relaxes each glass's atoms at 0 K, and gives its stresses under strains of 1.5%, in which the potential proposes how the ions follow. Directions in which it slides are pinned, which can raise a modulus and lower κ, and a cell over 1.6 times as stiff as the median is left out. On four cells, r²SCAN gives the spectrum of independent electrons, whose empty bands are raised by HSE06's shift, and a finite field gives ε∞ and the Born charges, for κ. Where those miss their sum rule by over 0.015 e an atom the field is run again, and one that stays over 0.1 is left out. The index is from that ε∞, with the spectrum's dispersion. A cell has no ε∞ where its r²SCAN gap at the field's one k-point is under 0.25 eV, or where ε∞ differs by over 1.4 times between axes, is over 20, or lies far above its own spectrum's sum. Each cell's numbers of atoms are rounded so that it has an even number of electrons. The random starts are fixed, so a design always gives the same cells, and designs a point or two apart often share some.", "check_against_measurements": {"summary": "Against measurements on deposited films, at their measured densities, this method's mean error, and its root-mean-square error in a change, were: Young's modulus 15% high and 31% (9 cases, and 4 with no value); index 31% high and 76% (10 cases, and 7 with no value); dielectric constant κ 4% low and 23% (13 cases, and 1 with no value). Over amorphous materials of all sorts, they were 1% high and 2% for 50 bond lengths, and 1% high and 13% for 53 coordination numbers. The index did no better than predicting no change. No formation energy or thermal conductivity was compared.", "properties": {"Young's modulus": {"bar": "missed, with an error in a change of 31%, against a bar of 22% and 143% for predicting no change", "least_change_taken_as_resolved": "37%"}, "dielectric constant κ": {"bar": "missed, with an error in a change of 23%, against a bar of 15% and 40% for predicting no change", "least_change_taken_as_resolved": "27%"}, "mean bond length": {"bar": "missed, with an error in a change of 2.7% among films, against a bar of 2% and 22% for predicting no change", "least_change_taken_as_resolved": "4%"}, "mean coordination number": {"bar": "missed, with an error in a change of 13% (15% among films), against a bar of 10% and 69% for predicting no change", "least_change_taken_as_resolved": "17%"}}, "failed": {"refractive index": "an error in a change of 76%, against a bar of 3.5% and 18% for predicting no change"}}, "no_result": "Too few cells gave a relaxed glass. At this density 5 of the 6 melts ended with a large hole, or with no network that runs through the cell in all three directions, and are left out. Cell 3 gave no elastic constants. The learned potential, which proposes the ions' moves, kept sliding into other minima. Cell 3 gave no response to a field. Its ε∞ was very uneven or far too large, as a level in the gap can make it, and is left out.", "run_times": ["melt and quenches on learned NEPs in LAMMPS, and an anneal on PET-MAD-S 1.6, 6 runs (120 atoms): 2,929 to 5,375 s each on 4 vCPUs (AMD EPYC, Intel Xeon).", "r²SCAN+rVV10 relaxation in VASP (120 atoms): 672 s on 16 vCPUs (AMD EPYC).", "r²SCAN response to a field in VASP (120 atoms): 718 s on 16 vCPUs (AMD EPYC).", "r²SCAN response to a field in VASP (again, by damped steps, as the Born charges had missed their sum rule) (120 atoms): 995 s on 16 vCPUs (Intel Xeon).", "a step, with no result, 2 runs: 384 to 424 s each on 16 vCPUs (AMD EPYC).", "HSE06 levels in VASP (120 atoms): 48 s on 16 vCPUs (AMD EPYC).", "r²SCAN optical spectrum in VASP (120 atoms): 158 s on 16 vCPUs (Intel Xeon)."]}